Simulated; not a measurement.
{"formula": "LaAcNpN4", "space_group": "I4mm", "property": "effective masses", "method": {"name": "r²SCAN without spin–orbit coupling or phonons, as the bare bands' conductivity masses, averaged over each edge's carriers at 300 K", "program": "The DFT code and BoltzTraP2 26.3.1", "known_error": "We have no test on magnets or on f bands, whose masses depend strongly on the functional."}, "notes": ["A carrier's mass is the harmonic mean over directions.", "The distance to the next band is the least at one k-point, among the states within 0.1 eV of the edge.", "The moments are held in their order, which a real crystal may have lost at 300 K. Another order, even of nearly the same energy, can halve or double a heavy mass.", "In reality an actinide's 5f bands are much changed by spin–orbit coupling and by correlation, which are left out, so the figures for any edge that is made of them are only a rough guide.", "The remaining notes are on the crystal's structure and ground state.", "A partly filled 5f shell has several states in r²SCAN, and a calculation can end in one that is up to 0.1 eV per atom above the lowest, with another gap and another ranking of the magnetic orders.", "The ground state's moments on neptunium are the spins alone, without the orbital moments that spin–orbit coupling brings. The real moments on neptunium, and their order, may be quite different, or they may vanish.", "r²SCAN puts the filled 5f levels of neptunium too high and the empty ones too low, so the real gap may be much wider than r²SCAN's.", "With spin–orbit coupling a gap in r²SCAN is usually too narrow, so it needn't be nearer the real one than the gap without.", "r²SCAN can choose the wrong magnetic order, or give one to a crystal that really has none."], "caution": "Some of these results are doubtful; see the notes after them.", "structure": {"cell": {"a": 4.236, "c": 13.118}, "sites": [["La", "2a", 0, 0, 0], ["Ac", "2a", 0, 0, 0.2954], ["Np", "2a", 0, 0, 0.6463], ["N", "2a", 0, 0, 0.4834], ["N", "2a", 0, 0, 0.817], ["N", "4b", 0, 0.5, 0.1442]], "relaxed_in": "r²SCAN", "starting_structure": "a calculated one from the Alexandria database"}, "values": {"electron_mass_mₑ": 0.83, "electron_masses_by_direction_mₑ": {"in the ab plane": 0.8, "along c": 0.89}, "electron_density_of_states_mass_mₑ": 1.2, "effective_density_of_conduction_states_at_300_K_per_cm3": 3.4e+19, "distance_to_the_next_conduction_band_of_its_spin_eV": 0.04, "hole_mass_mₑ": 1.6, "hole_masses_by_direction_mₑ": {"in the ab plane": 1.3, "along c": 2.9}, "hole_density_of_states_mass_mₑ": 2.0, "effective_density_of_valence_states_at_300_K_per_cm3": 6.9e+19, "distance_to_the_next_valence_band_of_its_spin_eV": 0.0}, "ground_state": {"method": "r²SCAN", "program": "dft", "energy_above_hull_meV_per_atom": 38, "magnetic_order": "antiferromagnetic"}, "notes_on_the_results": {"notes": ["Spin–orbit coupling, which is left out, takes much of r²SCAN's gap, so the real masses may be far from these, and even several times lighter.", "The magnetic cell is twice as large as the crystal's primitive cell. That folds the bands, so the next band can be the same one, brought from another wavevector."]}, "run_times": {"this_property": ["r²SCAN single point with band energies, 6 runs (14 atoms, 200 k-points, spin-polarised): from 59 s (bands at 54 k-points) to 2.1 min (bands at 259 k-points) on 16 vCPUs (Intel Xeon), summing to 10 min.", "BoltzTraP2, band interpolation and Boltzmann transport (14 atoms, 22 bands, 594 irreducible k-points): 42 s on 4 vCPUs (AMD EPYC).", "Together these used 2.7 vCPU-hours."]}}